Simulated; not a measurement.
{"formula": "Ca6Se5S", "space_group": "C2/m", "property": "lattice thermal conductivity", "of": {"temperature_K": 600}, "method": {"name": "the phonons' Boltzmann equation with three-phonon, four-phonon and isotope scattering, and wave-like tunnelling between branches, on forces from r²SCAN+rVV10", "program": "The DFT code, phono3py 4.13 and FourPhonon 1.3, with our own scripts for the force constants", "known_error": "In our test of r²SCAN near 300 K on 44 crystals that are bonded in three dimensions, it lay typically 13% above single crystals' measured values and 50% above polycrystals', and one in ten was off by a factor of 2."}, "notes": ["Se and S are ordered here on sites with like surroundings, over which a real sample may mix them at random. The conductivity is the ordered model's. Scattering by disorder is left out, so the disordered alloy's may be several times lower, above all where it mixes unlike masses.", "The conductivity is a mean over directions, for the perfect lattice as it is at 0 K, whether or not that survives to this temperature.", "The force constants were fitted to the forces in 118 randomly displaced supercells, with Born charges found by perturbation theory with r²SCAN.", "The strongest bonds set the cubic forces' share, which says little of a loosely held atom.", "The carriers' medians are weighted by the heat that each mode carries, and that of the free path needn't be the product of the other two. These medians follow whichever modes still carry the heat, so more scattering can raise them.", "Branches are counted from the lowest at each wavevector.", "The phonons' mesh has 810 wavevectors, and a listed mode's share of the heat is that of all its equivalent wavevectors together. The modes nearest Γ also stand for the longer waves that the mesh misses, so their shares, and those of the lowest frequencies, depend on the mesh.", "Tunnelling between branches is in the conductivity, and is left out of the shares of the heat and of the medians.", "This cell is nearly made up of copies of a smaller one, whose branches it folds together, so tunnelling's share isn't settled. In our test, on structures that a learned potential relaxed and with its forces, practically pure MgO, Si and AlN in cells of 16 to 64 atoms got 11 to 25% less conductivity than in their own cells, and up to 22% of it counted as tunnelling, against under 1%.", "An element's sites are numbered in the order in which the structure lists them.", "Wavevectors q are in the reciprocal axes of the conventional cell. After ≡ comes the shortest equivalent one.", "The remaining notes are on the crystal's structure and ground state.", "The gap in r²SCAN+rVV10 is typically 20 to 30% too narrow, by our tests."], "structure": {"cell": {"a": 7.19, "b": 12.452, "c": 7.188, "beta": 109.48}, "sites": [["Ca", "4i", 0.2551, 0, 0.7468], ["Ca", "8j", 0.246, 0.3364, 0.7471], ["Se", "2a", 0, 0, 0], ["Se", "4g", 0, 0.3324, 0], ["Se", "4h", 0, 0.1667, 0.5], ["S", "2d", 0, 0.5, 0.5]], "relaxed_in": "r²SCAN+rVV10", "starting_structure": "a calculated one from the Alexandria database"}, "values": {"conductivity_W_per_m_K": 4.9, "conductivity_by_axis_W_per_m_K": {"a": 5.0, "b": 4.8, "c": 5.0}, "principal_conductivities_W_per_m_K": [4.7, 4.8, 5.1], "isotopically_pure_conductivity_W_per_m_K": 5.0, "conductivity_in_100_nm_grains_W_per_m_K": 3.3, "conductivity_by_axis_within_one_100_nm_grain_W_per_m_K": {"a": 3.4, "b": 3.2, "c": 3.4}, "frequency_below_which_heat_is_carried_in_100_nm_grains_cm-1": {"50%": 83, "90%": 136}, "percent_of_heat_by_the_lowest_three_branches_in_100_nm_grains": 59, "lattice_thermal_diffusivity_mm2_per_s": 3.0, "isochoric_heat_capacity_MJ_per_m3_K": 1.62, "heat_carriers": {"median_free_path_nm": 25, "median_speed_km_per_s": 2.7, "median_lifetime_ps": 9.0, "percent_of_heat_capacity_that_carries_half_the_heat": 1.7}, "frequency_below_which_heat_is_carried_cm-1": {"50%": 63, "90%": 123}, "percent_of_heat_by_frequency_cm-1": {"0 to 20": 10, "20 to 40": 21, "40 to 60": 15, "60 to 80": 16, "80 to 100": 15, "100 to 120": 12, "120 to 140": 5, "140 to 160": 2, "over 160": 4}, "percent_of_heat_by_branch": {"1": 38, "2": 16, "3": 17, "4": 4, "5": 4, "6": 4, "7 to 36": 18}, "modes_that_carry_the_most_heat": [{"branch": 1, "at": "q = (0, 1/5, 0)", "equivalent_wavevectors": 2, "frequency_cm-1": 16, "speed_km_per_s": 2.9, "lifetime_ps": 370, "percent_of_heat": 4.3}, {"branch": 2, "at": "q = (1/9, 0, −1/9)", "equivalent_wavevectors": 2, "frequency_cm-1": 18, "speed_km_per_s": 2.8, "lifetime_ps": 260, "percent_of_heat": 2.8}, {"branch": 1, "at": "q = (1/9, 0, −1/9)", "equivalent_wavevectors": 2, "frequency_cm-1": 18, "speed_km_per_s": 2.8, "lifetime_ps": 250, "percent_of_heat": 2.7}, {"branch": 1, "at": "q = (0, 1/5, 1/9)", "equivalent_wavevectors": 4, "frequency_cm-1": 22, "speed_km_per_s": 2.9, "lifetime_ps": 110, "percent_of_heat": 2.1}, {"branch": 1, "at": "q = (1/9, 1/5, 0)", "equivalent_wavevectors": 4, "frequency_cm-1": 22, "speed_km_per_s": 2.8, "lifetime_ps": 110, "percent_of_heat": 2.0}, {"branch": 3, "at": "q = (0, 0, 1/9)", "equivalent_wavevectors": 2, "frequency_cm-1": 28, "speed_km_per_s": 5.1, "lifetime_ps": 58, "percent_of_heat": 2.0}, {"branch": 3, "at": "q = (1/9, 0, 0)", "equivalent_wavevectors": 2, "frequency_cm-1": 28, "speed_km_per_s": 5.1, "lifetime_ps": 58, "percent_of_heat": 2.0}, {"branch": 1, "at": "q = (1/9, 1/5, 1/9)", "equivalent_wavevectors": 4, "frequency_cm-1": 29, "speed_km_per_s": 2.7, "lifetime_ps": 120, "percent_of_heat": 1.6}], "heat_capacity_weighted_anharmonic_linewidth_percent_of_frequency": 2.2, "that_linewidth_without_four_phonon_scattering_percent": 1.1, "cubic_forces_at_classical_thermal_displacements_percent_of_harmonic": 25, "four_phonon_percent_of_heat_carrying_phonons_scattering": 14, "tunnelling_percent_of_conductivity": null}, "ground_state": {"method": "r²SCAN+rVV10", "program": "dft", "energy_above_hull_meV_per_atom": 5, "magnetic_order": "none"}, "notes_on_the_results": {"notes": ["The direction of the lowest principal value lies 33° from the normal to b and c.", "The conductivity would be 19% higher without four-phonon scattering, and unchanged in the relaxation-time approximation.", "Our own correction for the longest sound waves, which phono3py's mesh samples poorly, gives 9% of the conductivity.", "The grains' walls are taken to scatter every phonon. The conductivity in grains includes 0.38 W/(m K) of tunnelling, which was calculated again with the walls' scattering added to the modes' widths. The values by axis within one grain include tunnelling.", "Tunnelling isn't calculated again for the mean values without four-phonon scattering and with one isotope of each element, but is held at 0.38 W/(m K).", "By the fitted force constants, the lowest optical mode at Γ is 114 cm⁻¹, with 74% of its kinetic energy on Se (39% on Se3 and 35% on Se2) and 26% on Ca (20% on Ca2); and the lowest mode of the waves that double the cell, at the zone-boundary point q = (1, 0, 0) ≡ (0, 1, 0), is 70 cm⁻¹, with 70% of its kinetic energy on Se (35% on Se3 and 35% on Se2) and 30% on Ca (30% on Ca2). A mode can be low because its atoms are heavy, so these shares needn't show which atom is held most loosely.", "A separate calculation of its harmonic spectrum, by frozen waves, found no imaginary mode at its own wavevectors."]}, "run_times": {"this_property": ["Drawing of randomly displaced supercells: 2 s on 4 vCPUs (AMD EPYC).", "r²SCAN+rVV10 single point, 122 runs: from 7 s (36 atoms, 2×2×2 k-mesh) to 39 s (60 atoms, 16 k-points) on 16 vCPUs (AMD EPYC), summing to 32 min.", "r²SCAN DFPT permittivity and Born charges with their ground state (12 atoms, 36 k-points, further k-points of its own for the field's response): 36 s on 16 vCPUs (AMD EPYC).", "phono3py and FourPhonon, phonon Boltzmann transport with three-phonon scattering and randomly sampled four-phonon processes, after a fit of force constants to given forces (12 atoms, 810 three-phonon q-points): 6.6 min on 16 vCPUs (AMD EPYC).", "Together these used 11 vCPU-hours."]}}